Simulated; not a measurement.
{"formula": "Ca3Hf2NbN6", "space_group": "C2/m", "property": "optical response and colour of a metal", "method": {"name": "r²SCAN", "program": "dft", "known_error": "In our tests on 21 metals, its reflectance near 633 nm missed the measured one by 4 percentage points in the median, but by 19 to 28 in copper, TiN and AuAl₂, and in an earlier test by 38 in VN."}, "notes": ["The spectrum is that of independent particles, without local fields or spin–orbit coupling. The free electrons' damping isn't calculated, but taken as 0.1 eV. The transitions between bands are smeared by 0.1 eV, and their lifetimes, which would smooth peaks and dips, are left out.", "A reflectance is a flat surface's at normal incidence, and the colour is that of its mirror reflection in daylight. They and ε are means over polarisations. The film is free-standing and has that mean ε, and the sunlight is AM1.5G. The sphere is far smaller than the wavelength, and a value for a range is a mean over photon energy.", "The lowest plasmon is taken as the first energy at which ε₁ rises through zero with an ε₂ under 2, or under 5 if that zero is sharp. The strongest peak of energy loss can lie far higher."], "values": {"unscreened_plasma_energy_of_free_electrons_eV": 3.56, "least_unscreened_plasma_energy_over_polarisations_eV": 3.45, "polarisation_of_plasmon_and_onset": "none, as they are those of the mean ε", "lowest_plasmon_eV": 1.33, "interband_onset_eV": null, "width_of_clear_window_above_plasmon_eV": 0.96, "reflectance_percent": {"450 nm": 32, "550 nm": 24, "633 nm": 17, "650 nm": 16}, "permittivity_at_633_nm": {"ε1": 5.9, "ε2": 0.32}, "interband_ε2": {"0.5 eV": 3.2, "0.75 eV": 1.2, "1 eV": 0.66, "1.25 eV": 0.19, "1.5 eV": 0.06, "2 eV": 0.2, "3 eV": 8.5, "5 eV": 4.3}, "colour_CIELAB": {"L*": 55, "a*": -4, "b*": -13, "C*": 14}, "sunlight_absorbed_by_an_opaque_piece_percent": 64, "daylight_through_a_10_nm_film_percent": 78, "width_of_hyperbolic_range_eV": 0.0, "absorption_of_a_small_sphere_in_water_um2_per_um3": {"400 to 700 nm": 5.2, "700 to 1350 nm": 18}, "mean_interband_ε2_from_800_to_2500_nm": 0.83}, "structure": {"cell": {"a": 5.613, "b": 9.72, "c": 5.868, "beta": 108.61}, "sites": [["Ca", "2a", 0, 0, 0], ["Ca", "4g", 0, 0.3336, 0], ["Hf", "4h", 0, 0.1666, 0.5], ["Nb", "2d", 0, 0.5, 0.5], ["N", "4i", 0.2437, 0, 0.7128], ["N", "8j", 0.2343, 0.3365, 0.7125]], "relaxed_in": "r²SCAN", "starting_structure": "a calculated one from the Alexandria database"}, "ground_state": {"method": "r²SCAN", "program": "dft", "energy_above_hull_meV_per_atom": 12, "magnetic_order": "none"}, "notes_on_the_results": {"notes": ["The free electrons' plasma energy is 3.56 eV (3.7 perpendicular to the bc plane, 3.5 along b and 3.4 along c). With the transitions between bands, the lowest plasmon lies at 1.33 eV, where the mean ε₁ rises through zero and ε₂, with the free electrons' part, is 0.66.", "Up to 8 eV, the mean ε₂ of the transitions between bands has local peaks of 8.6 at 3.2 eV and 5.0 at 4.6 eV. It is already over 1 at 0.3 eV, the lowest energy that is looked at, so no onset is given. But it falls under 1 higher up. Counting only energies below 5 eV, it stays there longest from 0.86 eV, and that stretch ends at 2.30 eV. It stays under 1 from the plasmon up to 2.30 eV, which is a clear window of 0.96 eV.", "At 633 nm, depending on the polarisation, the reflectance runs from 14 to 19%, a contrast of 5 points.", "Between 0.5 and 5 eV, a small sphere of it in water absorbs with its most prominent peak at 1.13 eV, where its cross-section for each volume is 100 μm² per μm³ and ε is −3.6 + 0.97i for the polarisation that absorbs most. The sphere's plasmon needs ε₁ near −3.5 and a small ε₂.", "From 1.31 eV to 1.36 eV, ε₁ is negative for one polarisation and positive for another. But to count as hyperbolic it has to be larger in size than ε₂ in both, and no such range is 0.05 eV wide. Within that stretch it comes nearest at 1.34 eV, where ε is −0.35 + 0.55i at 30° from c and 0.43 + 0.68i at 11° from a.", "The remaining notes are on the crystal's structure and ground state.", "The ground state's Fermi level lies about 1.0 eV above a gap of about 0.6 eV, with 1 electron between them for every 12 atoms."]}, "run_times": {"this_property": ["r²SCAN single point with independent-particle optics (12 atoms, 448 k-points, 144 bands, k·p interpolation between the k-points): 63 s on 16 vCPUs (AMD EPYC)."]}}